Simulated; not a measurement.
{"formula": "CsRbBi", "space_group": "R3m", "property": "effective masses", "method": {"name": "r²SCAN+rVV10 without spin–orbit coupling or phonons, as the bare bands' conductivity masses, averaged over each edge's carriers at 300 K", "program": "The DFT code and BoltzTraP2 26.3.1", "known_error": "In our tests on two lead chalcogenides, of whose gaps spin–orbit coupling takes much, masses without it were about four times the measured ones or more."}, "notes": ["A carrier's mass is the harmonic mean over directions.", "The distance to the next band is the least at one k-point, among the states within 0.1 eV of the edge.", "Spin–orbit coupling splits a degenerate valence top, and can make the holes' density-of-states mass lighter.", "Coordinates of k are in the reciprocal axes of the conventional cell.", "The remaining notes are on the crystal's structure and ground state.", "Without spin–orbit coupling, the gap in r²SCAN+rVV10 of a compound of Pb, Bi or Po can be far wider than the real one, as it is in PbTe and Bi₂Te₃.", "With spin–orbit coupling a gap in r²SCAN+rVV10 is usually too narrow, so it needn't be nearer the real one than the gap without."], "caution": "Some of these results are doubtful; see the notes after them.", "values": {"electron_mass_mₑ": 0.33, "electron_masses_by_direction_mₑ": {"in the ab plane": 0.26, "along c": 0.69}, "electron_density_of_states_mass_mₑ": 0.35, "effective_density_of_conduction_states_at_300_K_per_cm3": 5.1e+18, "conduction_bottom_at": "zone-boundary point k = (0, 0, 1.5)", "distance_to_the_next_conduction_band_eV": 1.54, "hole_mass_mₑ": 2.7, "hole_masses_by_direction_mₑ": {"in the ab plane": 6.1, "along c": 1.3}, "hole_density_of_states_mass_mₑ": 9.5, "effective_density_of_valence_states_at_300_K_per_cm3": 7.3e+20, "valence_top_at": "Γ", "distance_to_the_next_valence_band_eV": 0.0}, "structure": {"cell": {"a": 6.359, "c": 25.525}, "sites": [["Cs", "3a", 0, 0, 0], ["Cs", "3a", 0, 0, 0.1492], ["Rb", "3a", 0, 0, 0.4381], ["Rb", "3a", 0, 0, 0.5905], ["Bi", "3a", 0, 0, 0.7354], ["Bi", "3a", 0, 0, 0.8572]], "relaxed_in": "r²SCAN+rVV10", "starting_structure": "a calculated one from the Alexandria database"}, "ground_state": {"method": "r²SCAN+rVV10", "program": "dft", "energy_above_hull_meV_per_atom": 23, "magnetic_order": "none"}, "notes_on_the_results": {"notes": ["Spin–orbit coupling, which is left out, takes much of HSE06's gap, so the real masses may be far from these, and even several times lighter.", "Two bands meet at the valence top, to within 5 meV.", "With spin–orbit coupling HSE06 leaves little or no gap, so the real crystal may be a semimetal without these band edges.", "The remaining notes are on the crystal's structure and ground state.", "Spin–orbit coupling takes the ground state's density of states at the Fermi level from 0.00 to 0.20 per eV per atom."]}, "run_times": {"this_property": ["r²SCAN+rVV10 single point with band energies, 3 runs (6 atoms, 108 k-points): from 13 s (bands at 1 k-point) to 28 s (bands at 44 k-points) on 4 vCPUs (Intel Xeon), summing to 61 s.", "r²SCAN+rVV10 single point with band energies, 4 runs (6 atoms, 108 k-points): from 11 s (bands at 180 k-points) to 39 s (bands at 320 k-points) on 16 vCPUs, summing to 87 s.", "BoltzTraP2, band interpolation and Boltzmann transport (6 atoms, 3 bands, 465 irreducible k-points): 17 s on 4 vCPUs (AMD EPYC).", "Together these used 28 vCPU-minutes."]}}